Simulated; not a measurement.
{"formula": "Y3Au3Bi4", "space_group": "I-43d", "property": "doping limits", "method": {"name": "r²SCAN+rVV10 supercells of the charged native defects, at one k-point, corrected for their size, and set against HSE06's band edges", "program": "VASP 6.6.1, with our DFT code for the band edges and the permittivity, and pydefect 0.10.1 for the correction", "known_error": "Where two crystals' limits differed by 0.75 eV or more, the one with the lower value had reached the higher measured carrier density in 26 of 26 p-type pairs, mostly against three oxides, and 36 of 47 n-type ones, and in wide gaps the limits can be too hopeful by 0.7 eV or more."}, "notes": ["The limits are from vacancies of Y, Au and Bi; interstitial Y, Au and Bi; the antisites Bi on Y, Bi on Au, Y on Bi, Y on Au, Au on Bi and Au on Y. Net charges are in brackets, with any spin. With its electrons paired, each is taken at its usual charges, or, if it has none, at growing charges of both signs, up to one that is too great for it, and beyond 4 only as far as its ions' full charges lead. Unpaired electrons are tried where one of those states has a level for them. A listed state needn't be the defect's stable one anywhere in the gap, and at a high charge may include carriers that the host traps beside it. The supercell has 60 atoms, and its images lie 10.1 Å apart. There, at one mean-value k-point, away from Γ, VASP relaxed 105 defect structures with PBEsol, and then, with r²SCAN+rVV10, each defect's best at each charge that it held. A relaxation stops, often at its first step in the second functional, once it is predicted to gain under 4 meV more in the first or 8 meV in the second, and that gain is counted. One that runs out of steps may have up to 50 meV left. The size correction (after Kumagai and Oba) uses a static permittivity of 38.", "A limit is the Fermi level at which the first of these native defects costs nothing, and says nothing of whether a dopant dissolves or is shallow.", "The remaining notes are on the crystal's structure and ground state.", "Without spin–orbit coupling, the gap in r²SCAN+rVV10 of a compound of Pb, Bi or Po can be far wider than the real one, as it is in PbTe and Bi₂Te₃.", "With spin–orbit coupling a gap in r²SCAN+rVV10 is usually too narrow, so it needn't be nearer the real one than the gap without."], "caution": "The crystal's structure or ground state is in some doubt; see the notes after the results.", "values": {"host_band_gap_eV": 0.74, "p_type_limit_above_valence_band_eV": -0.19, "n_type_limit_below_conduction_band_eV": -0.19, "growth_for_these_limits": "the best for each doping"}, "structure": {"cell": {"a": 10.061}, "sites": [["Y", "12a", 0.375, 0, 0.25], ["Au", "12b", 0.875, 0, 0.25], ["Bi", "16c", 0.0904, 0.0904, 0.0904]], "relaxed_in": "r²SCAN+rVV10", "starting_structure": "a calculated one from the Alexandria database"}, "ground_state": {"method": "r²SCAN+rVV10", "program": "our DFT code", "energy_above_hull_meV_per_atom": 0, "magnetic_order": "none"}, "notes_on_the_results": {"notes": ["Aligned by the mean electrostatic potential, HSE06's valence-band top lies 0.11 eV below r²SCAN+rVV10's, and its conduction-band bottom 0.07 eV above r²SCAN+rVV10's, whose gap is 0.57 eV with the supercell's settings. These values leave out spin–orbit coupling, which narrows the ground state's gap by 0.18 eV. The chemical potentials are bounded by the crystal's competing phases, calculated in our DFT code with r²SCAN+rVV10 at 0 K. Any lower form of its own formula is ignored.", "p-type limit: −0.19 eV, counted from the valence-band top into the gap, and so inside the band. Only with the Fermi level there would interstitial Au (+) cost nothing. By HSE06's edges that is too near the edge to tell whether p-type doping is hindered. This is in the growth that favours p-type doping most, with chemical potentials, counted from the elements at 0 K, of −2.28 eV for Y, −0.27 eV for Au and 0.00 eV for Bi, in equilibrium with elemental Bi and solid YBi from the Materials Project.", "In that growth, with the Fermi level at the valence-band top, the formation energies, in the order in which the donors would pin it, are 0.19 eV for interstitial Au (+), 1.61 eV for Bi on Au (4+), 1.88 eV for interstitial Bi (4+, spin 1/2), 1.53 eV for Bi on Au (3+, spin 1/2), 1.03 eV for Au on Bi (2+), 1.55 eV for interstitial Bi (3+), 1.11 eV for Bi on Y (2+), 1.85 eV for the Bi vacancy (3+), 2.74 eV for Y on Bi (4+), 1.56 eV for Bi on Au (2+), 2.59 eV for Y on Bi (3+, spin 1/2), 1.80 eV for the Bi vacancy (2+, spin 1/2), 1.99 eV for interstitial Bi (2+, spin 1/2), 1.01 eV for Bi on Y (+, spin 1/2), 3.12 eV for interstitial Y (3+), 1.14 eV for Au on Bi (+, spin 1/2), 2.49 eV for Y on Bi (2+), 1.82 eV for the Bi vacancy (+), 3.72 eV for interstitial Y (2+, spin 1/2), 3.80 eV for Y on Au (2+), 2.08 eV for Bi on Au (+, spin 1/2), 2.23 eV for interstitial Bi (+), 2.53 eV for Y on Bi (+, spin 1/2) and 4.33 eV for Y on Au (+, spin 1/2). Where a defect costs more at a greater charge, by these energies it never takes that charge with the Fermi level in the gap. Interstitial Au (+) has 2 Bi at 2.69 to 2.73 Å, 3 Y at 2.89 to 2.92 Å and 3 Au at 2.94 Å.", "n-type limit: −0.19 eV, counted from the conduction-band bottom into the gap, and so inside the band. Only with the Fermi level there would the Y vacancy (3−) cost nothing. By HSE06's edges that is too near the edge to tell whether n-type doping is hindered. This is in the growth that favours n-type doping most, with chemical potentials, counted from the elements at 0 K, of −2.24 eV for Y, −0.25 eV for Au and −0.04 eV for Bi, in equilibrium with solid YAu₃ from the Materials Project and solid YBi from the Materials Project.", "In that growth, with the Fermi level at the conduction-band bottom, the formation energies, in the order in which the acceptors would pin it, are 0.58 eV for the Y vacancy (3−), 0.20 eV for the Au vacancy (−), 0.54 eV for Au on Bi (2−), 0.95 eV for Au on Bi (3−, spin 1/2), 1.29 eV for Au on Bi (4−), 1.93 eV for Au on Y (3−, spin 1/2), 2.21 eV for the Bi vacancy (3−), 1.52 eV for Bi on Y (2−), 1.55 eV for Au on Y (2−), 0.87 eV for Au on Bi (−, spin 1/2), 2.10 eV for the Bi vacancy (2−, spin 1/2), 1.22 eV for Bi on Y (−, spin 1/2), 2.93 eV for Bi on Au (2−), 3.27 eV for Y on Bi (2−), 2.07 eV for the Bi vacancy (−), 2.79 eV for Bi on Au (−, spin 1/2), 2.86 eV for Y on Bi (−, spin 1/2) and 3.33 eV for interstitial Bi (−). Where a defect costs more at a greater charge, by these energies it never takes that charge with the Fermi level in the gap. Around the Y vacancy (3−), its 4 nearest Au (at first 3.08 Å away) move about 0.05 Å outwards, and its 8 nearest Bi (at first 3.41 to 3.56 Å away) move about 0.05 Å inwards.", "Interstitial Y (4+), interstitial Au (3+), interstitial Au (2+), Bi on Y (4+), Bi on Y (3+), Y on Bi (6+), Y on Bi (5+), Au on Bi (4+) and Au on Bi (3+) are left out, since each doesn't hold that charge here, and takes electrons from the valence band or from distant atoms. Interstitial Bi (3−), interstitial Bi (2−), Bi on Y (4−), Bi on Y (3−), Bi on Au (4−), Bi on Au (3−), Y on Bi (4−) and Y on Bi (3−) are left out, since each doesn't hold that charge here, and gives electrons to the conduction band or to distant atoms. Whether a defect holds a charge was tested only in PBEsol or r²SCAN, so a state that is left out might be held with the Fermi level between r²SCAN's band edge and HSE06's. Both limits lie beyond r²SCAN's own band edges, so such a state could pin the Fermi level sooner. A hole or an electron in a wide orbital that is made of a band's own states is taken to move with that band's edge from r²SCAN to HSE06. The formation energies above include that change, which is 0.22 eV for the Bi vacancy (3+), 0.11 eV for the Bi vacancy (2+, spin 1/2), 0.11 eV for interstitial Bi (2+, spin 1/2), 0.34 eV for interstitial Bi (4+, spin 1/2), 0.07 eV for interstitial Y (2+, spin 1/2), 0.22 eV for Bi on Y (2+), 0.11 eV for Bi on Y (+, spin 1/2), 0.22 eV for Bi on Au (4+), 0.11 eV for Bi on Au (3+, spin 1/2), 0.22 eV for Y on Bi (2+), 0.45 eV for Y on Bi (4+), 0.34 eV for Y on Bi (3+, spin 1/2), 0.11 eV for Y on Bi (+, spin 1/2), 0.45 eV for Au on Bi (2+), 0.34 eV for Au on Bi (+, spin 1/2), 0.13 eV for the Bi vacancy (3−), 0.07 eV for the Bi vacancy (2−, spin 1/2), 0.13 eV for interstitial Bi (−), 0.13 eV for Bi on Y (2−), 0.07 eV for Bi on Y (−, spin 1/2), 0.13 eV for Bi on Au (2−), 0.07 eV for Bi on Au (−, spin 1/2), 0.13 eV for Y on Bi (2−), 0.07 eV for Y on Bi (−, spin 1/2), 0.13 eV for Au on Bi (4−), 0.11 eV for Au on Bi (−, spin 1/2), 0.07 eV for Au on Bi (3−, spin 1/2) and 0.07 eV for Au on Y (3−, spin 1/2).", "The remaining notes are on the crystal's structure and ground state.", "The ground state's band edges weren't searched for again with spin–orbit coupling, so its gap with that may be too wide."]}, "run_times": {"this_property": ["Our DFT code, r²SCAN single point, 2 runs (20 atoms): 17 s (3×3×3 k-mesh) and 31 s (5×5×5 k-mesh) on 4 vCPUs (AMD EPYC).", "Our DFT code, r²SCAN single point with band energies, 3 runs (20 atoms, 4×4×4 k-mesh): from 13 s (bands at 20 k-points) to 18 s (bands at 19 k-points) on 16 vCPUs (AMD EPYC), summing to 47 s.", "Our DFT code, r²SCAN single point with band energies (20 atoms, 32 k-points, bands at 4 k-points): 23 s on 4 vCPUs (AMD EPYC).", "Our DFT code, HSE06 single point with band energies (20 atoms, 3×3×3 k-mesh, bands at 3 k-points): 2.8 min on 16 vCPUs (AMD EPYC).", "Our DFT code, r²SCAN DFPT Γ-point phonons, permittivity and Born charges with their ground state (20 atoms, 5×5×5 k-mesh, further k-points of its own for the field's response): 4.3 min on 16 vCPUs (AMD EPYC).", "pydefect, finite-size charge corrections, 154 runs: 2 to 4 s each on 4 vCPUs, summing to 5.9 min.", "Its runs, timed or not, include those on the perfect crystal, and any on an element, but not those behind its hull of competing phases."]}}